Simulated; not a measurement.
{"formula": "Sn2TeSe3", "space_group": "Pm", "property": "piezoelectric response", "method": {"name": "r²SCAN+rVV10, from the Berry phases and stresses of strained cells, the Born charges and the vibrations at Γ, at 0 K, with the response to a field in r²SCAN", "program": "dft", "known_error": "In our tests of r²SCAN on three crystals like wurtzite, d₃₃ was 2 to 20% from the measured one, and a soft crystal's coefficients, or those whose electrons' and atoms' parts largely cancel, can be much further off."}, "notes": ["The coefficients are the independent ones of one domain, in Voigt's notation, with x along a and y in the plane of a and b. e is for a held strain, and d for a free crystal. Both change sign in the inverted crystal.", "The values leave out spin–orbit coupling."], "caution": "Some of these results are doubtful; see the notes after them.", "structure": {"cell": {"a": 6.366, "b": 3.909, "c": 6.744, "beta": 90.17}, "sites": [["Sn", "1a", 0, 0, 0], ["Sn", "1b", 0.0086, 0.5, 0.5063], ["Te", "1a", 0.7233, 0, 0.3393], ["Se", "1a", 0.2522, 0, 0.6741], ["Se", "1b", 0.2475, 0.5, 0.1677], ["Se", "1b", 0.7596, 0.5, 0.832]], "relaxed_in": "r²SCAN+rVV10", "starting_structure": "a calculated one from the Open Quantum Materials Database"}, "values": {"largest_longitudinal_e_C_per_m2": null, "largest_longitudinal_d_pC_per_N": null, "largest_shear_d_pC_per_N": null, "size_of_hydrostatic_d_pC_per_N": null, "largest_longitudinal_g_mV_m_per_N": null, "largest_thickness_coupling_k2_percent": null, "largest_shear_thickness_coupling_k2_percent": null, "largest_clamped_film_e31f_C_per_m2": null, "largest_harvesting_figure_GPa": null, "e_C_per_m2": null, "d_pC_per_N": null}, "ground_state": {"method": "r²SCAN+rVV10", "program": "dft", "energy_above_hull_meV_per_atom": 31, "magnetic_order": "none"}, "notes_on_the_results": {"notes": ["Those differ slightly, which adds to the error of any difference between the runs, and can by itself fail a check.", "The numbers that follow are only as calculated, and are too unsure to count as results. In r²SCAN+rVV10 the least direct gap is only 0.29 eV, under our limit of 0.3 eV, below which the response to a field may not be converged.", "Piezoelectric stress coefficients, with x along a and y in the plane of a and b: e₁₁ = 0.06, e₁₂ = −0.02, e₁₃ = 0.00, e₁₅ = −0.01, e₂₄ = −0.13, e₂₆ = 0.08, e₃₁ = 0.01, e₃₂ = −0.11, e₃₃ = 0.10 and e₃₅ = 0.04 C/m².", "Elastic constants, with the atoms free and no field: C₁₁ = 26.1, C₁₂ = 13.3, C₁₃ = 13.5, C₂₂ = 101, C₂₃ = 28.8, C₃₃ = 101, C₄₄ = 36.0, C₅₅ = 8.5, C₆₆ = 8.3, C₁₅ = −0.2, C₂₅ = 0.9, C₃₅ = −1.6 and C₄₆ = 1.2 GPa.", "The longitudinal e is largest in size along (x, y, z) = (−0.31, 0.82, 0.48), at −0.14 C/m². Of that, −0.07 comes from the electrons with the atoms held, and −0.07 from the atoms' shifts, to which the vibration at 135 cm⁻¹ (59% Sn and 33% Se, by kinetic energy) gives −0.05.", "A plate's most nearly longitudinal thickness vibration has a coupling k² of up to 0.2%, with the plate's normal along (x, y, z) = (−0.95, 0.27, 0.16). Along it, the static permittivity with the cell held is 12.0, and the stiffness against stretching is 28 GPa. A shear thickness vibration's k² is up to 0.3%, with the normal along b. Its motion is along (x, y, z) = (1.00, 0.00, −0.04), with an e of 0.08 C/m² in size and a stiffness at zero field of 8.3 GPa. The static permittivity along that normal is 25.9.", "In a film that its substrate holds in the plane, the transverse coefficient e₃₁,f, which is the charge on its faces for a stretch in the plane, is up to 0.18 C/m² in size, with the film's normal along (x, y, z) = (−0.24, 0.84, 0.48). With that normal, e₃₁,f is +0.18 C/m² for a stretch along (x, y, z) = (−0.10, −0.52, 0.85), against +0.05 for one across that. Of the +0.18, +0.05 comes from the electrons with the atoms held, and +0.13 from the atoms' shifts, to which the vibration at 135 cm⁻¹ (59% Sn and 33% Se, by kinetic energy) gives +0.09. The harvesting figure e₃₁,f²/ε is up to 0.15 GPa, with the normal along (x, y, z) = (−0.37, 0.80, 0.47), where the film's relative permittivity is 23.3.", "In size, the largest longitudinal d is 4.9 pC/N, along (x, y, z) = (−0.60, 0.73, 0.33). The largest voltage coefficient g of a plate with electrodes on its faces, which is d over the free crystal's permittivity, both along its normal, is 31.7 mV m/N, along (x, y, z) = (−0.89, 0.41, 0.19). The largest shear coefficient of any cut is 10.4 pC/N in size, with the field along b, and the shear in a plane that contains the field. The hydrostatic coefficient, which is the polarisation that an equal pressure on all sides gives, is 2.1 pC/N in size.", "The remaining notes are on the crystal's structure and ground state.", "In r²SCAN+rVV10, a gap as narrow as this crystal's is often half the real one, or less."]}, "run_times": {"this_property": ["r²SCAN+rVV10 finite-difference Γ-point phonons with their ground state (6 atoms, 216 k-points): 59 s on 16 vCPUs (AMD EPYC).", "r²SCAN DFPT permittivity and Born charges with their ground state (6 atoms, 216 k-points, further k-points of its own for the field's response): 64 s on 16 vCPUs (AMD EPYC).", "r²SCAN+rVV10 single point with Berry-phase polarisation, 7 runs (6 atoms, 588 k-points): 10 to 20 s each on 16 vCPUs (AMD EPYC), summing to 1.7 min.", "r²SCAN+rVV10 single point with Berry-phase polarisation, 2 runs (6 atoms, 588 k-points): 24 to 53 s each on 16 vCPUs (AMD EPYC).", "Together these used 81 vCPU-minutes."]}}